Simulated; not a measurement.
{"step": "CH2CC(O)CCHCHC* + O* → CHCC(O)CCHCHC* + OH*", "face": "Ir(111)", "about": "Part of a network of reactions for the thermal atomic layer deposition of Ir on itself. The slab was cut from the crystal at rev-vdW-DF2's lattice (a = 3.859 Å), and is 11.1 Å thick, with its lowest 67% of atoms held. In rev-vdW-DF2's tests of this slab with Cl, CO and an adatom, a finer k-mesh than the energies' moved an energy of adsorption by up to 0.02 eV (1.0%), a wider cell (where the site was the same) by 0.05 eV (2.3%), and more held layers by 0.06 eV (2.9%), where the percentages are of those energies' mean size.", "method": "Plane-wave PAW DFT in our DFT code. rev-vdW-DF2 made the structures and vibrations, from starts that learned potentials proposed, and r²SCAN+rVV10, optB88-vdW and RPBE are single points on those structures. optB88-vdW is close kin to rev-vdW-DF2, so their agreement shows little, and RPBE has no dispersion, so it binds large fragments too weakly. A star marks what is adsorbed. Each fragment is alone in its cell on a clean face, where a film that grows is crowded and rough. Energies are electronic, with no zero-point energy unless they say so. The slab is Ir96, with its lowest 64 atoms held, in a cell of 1.03 nm² by 27.5 Å, with a dipole correction. Its k-mesh is 2×2 shifted for structures and 3×3 shifted for energies, which are extrapolated from a Gaussian smearing of 0.2 eV. Each energy had a search for lower electronic states. rev-vdW-DF2's also tested for a magnet, and the other methods have spin only where it found one. Wavenumbers are with the slab held still, so by the reduced mass the stretch of a bond to one of its atoms is too low, by up to about half where that atom is much the lighter. Reactants and products are each at their lowest found, and apart, from runs that aren't among those timed here. Atoms count as bonded within 1.22 times the sum of their covalent radii plus 0.1 Å, and hollows of different stacking aren't told apart.", "search": "The learned potential PET-MAD began 18 scans and 40 guesses with the bonds half made, and refined the lowest, which it also tried at 24 other places. Another learned potential climbed from 32 copies of the lowest tops. DFT tried 4 of the lowest paths, and a lower one may exist. Moves between sites and conformers are taken to be faster than the step. One calculator jumped between all these structures, which is the likely cause of any warning on its trajectory's energy.", "known_errors": ["Against 15 barriers of small molecules on Ru, Rh, Ir and NiAl, derived from measurements (three are those of functionals that match molecular beams, one of them RPBE), the mean absolute error was 0.41 eV (46% of the mean size) in rev-vdW-DF2, 0.50 (55%) in r²SCAN+rVV10, 0.35 (39%) in optB88-vdW and 0.16 (18%) in RPBE. On average rev-vdW-DF2 put the 7 from the gas 0.56 eV (77%) too low, the 5 splittings on the surface 0.29 eV (31%) too low and the 3 recombinations 0.28 eV (22%) too high. In rev-vdW-DF2, 29 differences between them of over 0.2 eV (0.87 on average) were 58% off, and 86% had the right sign. So rev-vdW-DF2 missed our pass mark (0.2 eV and 25%, with differences under 50% off and 85% right in sign). RPBE met it. Trends between faces are barely tested. No measured case had a halogen, a precursor or a large ligand, or was on Mo or a silicide.", "A random 162 steps were searched again on PET-MAD alone, about three times as hard and from another seed. In rev-vdW-DF2 its top was over 0.1 eV lower (about 14% of a typical barrier) in 24, and that much higher in 11. Only 10 of the lower ones were converged saddles that lead to the products, and those were at most 0.5 eV lower.", "As a test of the program alone, VASP made r²SCAN+rVV10 single points on the same structures for 1099 steps of smaller fragments without spin. Its barriers differed from our DFT code's by a mean 0.004 eV (0.6% of their mean size), and by at most 0.03."], "outcome": "The top is a saddle that was converged on DFT's forces, with a negative curvature along its mode. DFT relaxations from its two sides gave the structures before and after it. Those could stop at 0.05 eV/Å, so either may be a shelf and no true minimum.", "top_above_the_reactants_eV": {"rev-vdW-DF2": 1.31, "r²SCAN+rVV10": 1.46, "optB88-vdW": 1.34, "RPBE": 1.32, "range": "0.15 eV, 11% of their mean size (0.15 eV without RPBE)"}, "reaction_energy_eV": {"rev-vdW-DF2": 0.09, "r²SCAN+rVV10": 0.01, "optB88-vdW": 0.14, "RPBE": 0.09, "range": "0.13 eV, of values near zero (0.13 eV without RPBE)", "signs": "too near zero to tell"}, "rates": {"about": "By transition-state theory, at kT/h over the highest in free energy of the top and the two sides, with no tunnelling, diffusion or count of equivalent paths. Where two fragments meet, a constant is per site, and is to be multiplied by both coverages. The adsorbate's atoms vibrate harmonically on a rigid slab, with imaginary modes and those under 50 cm⁻¹ raised to that, which understates the entropy of what is loosely bound.", "°C": [200, 300, 400], "forward": {"rev-vdW-DF2_zero_point_change_to_the_top_eV": -0.15, "rev-vdW-DF2_prefactor_over_the_top_at_300_°C_per_s": "1.0e+13", "log10_rate_constant_per_s": {"rev-vdW-DF2": [0.6, 2.8, 4.4], "r²SCAN+rVV10": [-1.0, 1.5, 3.3], "optB88-vdW": [0.3, 2.5, 4.1], "RPBE": [0.5, 2.7, 4.3], "range": [1.6, 1.3, 1.1], "range_without_RPBE": [1.6, 1.3, 1.1]}}, "backward": {"rev-vdW-DF2_zero_point_change_to_the_top_eV": -0.15, "rev-vdW-DF2_prefactor_over_the_top_at_300_°C_per_s": "5.7e+12", "log10_rate_constant_per_s": {"rev-vdW-DF2": [1.3, 3.4, 4.8], "r²SCAN+rVV10": [-1.1, 1.4, 3.1], "optB88-vdW": [1.6, 3.6, 5.0], "RPBE": [1.2, 3.3, 4.7], "range": [2.7, 2.2, 1.9], "range_without_RPBE": [2.7, 2.2, 1.9]}}}, "in_rev-vdW-DF2": {"apart": {"CH2CC(O)CCHCHC*": "C to 3 Ir; C to 1 Ir (×3); C to 2 Ir", "O*": "O to 3 Ir", "CHCC(O)CCHCHC*": "C to 3 Ir; C to 1 Ir (×2); C to 2 Ir (×2)", "OH*": "O to 2 Ir"}, "along_the_path": {"before": {"eV_against_the_top_on_the_structures_mesh": -0.33, "parting_C10–H11_Å": 1.1, "forming_H11–O13_Å": 2.09, "bonded": "C to 3 Ir; C to 1 Ir (×3); C to 2 Ir; O to 1 Ir"}, "top": {"eV_against_the_top_on_the_structures_mesh": 0.0, "parting_C10–H11_Å": 1.28, "forming_H11–O13_Å": 1.33, "bonded": "C to 3 Ir; C to 1 Ir (×3); C to 2 Ir; O to 1 Ir"}, "after": {"eV_against_the_top_on_the_structures_mesh": -1.22, "parting_C10–H11_Å": 2.64, "forming_H11–O13_Å": 0.98, "bonded": "C to 3 Ir; C to 1 Ir (×2); C to 2 Ir (×2); O to 1 Ir"}}, "at_the_top": {"bonds_to_the_slab_Å": {"C1–Ir(s)": [1.99, 2.04, 2.08], "C2–Ir(s)": [2.29], "C6–Ir(s)": [2.01], "C9–Ir(s)": [2.09, 2.16], "C10–Ir(s)": [2.09], "O13–Ir(s)": [1.85]}, "own_bonds_Å": {"C1–C2": 1.44, "C2–C4": 1.46, "C4–C6": 1.37, "C6–C7": 1.5, "C7–O8": 1.22, "C7–C9": 1.51, "C9–C10": 1.45, "C10–H11": 1.28}, "bader_charge_e": -1.26, "bader_charges_e": {"C1": -0.38, "C2": -0.05, "C4": 0.01, "C6": -0.17, "C7": 0.99, "O8": -1.05, "C9": -0.25, "C10": -0.23, "O13": -0.71}, "work_function_eV": {"clean": 5.75, "with_it": 5.82}, "d_band_centre_of_the_bonded_atoms_when_clean_eV": -2.13, "largest_move_of_a_slab_atom_Å": 0.16, "wavenumbers_cm-1": "1249i 60 154 161 179 249 283 309 327 338 381 390 446 504 509 521 553 648 681 684 748 823 875 895 927 966 986 1033 1066 1168 1191 1233 1305 1307 1456 1634 2980 3014 3036", "structure_Å": "C1 0.00 0.00 1.28; C2 -0.86 -0.64 2.24; H3 -1.50 0.03 2.82; C4 -0.66 -1.99 2.77; H5 -0.90 -2.14 3.83; C6 -0.27 -3.08 2.04; C7 -0.15 -4.44 2.66; O8 -0.17 -4.65 3.86; C9 -0.02 -5.59 1.68; C10 -0.05 -7.00 2.00; H11 1.15 -7.42 2.22; H12 -0.70 -7.36 2.81; O13 2.41 -7.77 1.99; Ir(s) -1.50 -0.74 0.04; Ir(s) -0.05 1.67 0.11; Ir(s) 1.37 -0.74 0.05; Ir(s) -0.08 -3.05 0.04; Ir(s) -1.45 -5.42 0.07; Ir(s) 1.27 -5.37 0.05; Ir(s) -0.12 -7.83 0.08; Ir(s) 2.63 -7.79 0.16"}}, "run_times": ["a search for a fragment's poses with the learned potential PET-MAD (108 atoms): 1,099 s on 16 vCPUs (AMD EPYC).", "a search for a step's saddles with the learned potential PET-MAD (109 atoms): 767 s on 16 vCPUs (AMD EPYC).", "rev-vdW-DF2 search for a saddle and its ends in our DFT code, with the learned potential PET-MAD choosing the steps, 2 runs (109 atoms): 847 to 1,564 s each on 16 vCPUs (AMD EPYC).", "rev-vdW-DF2 relaxation of a slab in our DFT code (96 atoms): 58 s on 16 vCPUs (AMD EPYC).", "rev-vdW-DF2 single point on a slab in our DFT code, with a search for lower electronic states, 3 runs (96 to 109 atoms): 30 to 862 s each on 16 vCPUs (AMD EPYC).", "r²SCAN+rVV10 single point on a slab in our DFT code, with a search for lower electronic states, 2 runs (96 to 109 atoms): 206 to 368 s each on 16 vCPUs (AMD EPYC).", "optB88-vdW single point on a slab in our DFT code, with a search for lower electronic states, 2 runs (96 to 109 atoms): 52 to 137 s each on 16 vCPUs (AMD EPYC).", "RPBE single point on a slab in our DFT code, with a search for lower electronic states, 2 runs (96 to 109 atoms): 39 to 106 s each on 16 vCPUs (AMD EPYC).", "searches for saddles and their ends with a learned potential, and not DFT (109 atoms): 16 s on one shared H100.", "rev-vdW-DF2 force constants of an adsorbate by finite differences in our DFT code, 3 runs (109 atoms): 777 to 939 s each on 16 vCPUs (AMD EPYC)."]}